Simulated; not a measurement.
{"formula": "Nb6FeP2", "space_group": "P-62m", "property": "magnetocrystalline anisotropy and orbital moments", "method": {"name": "r²SCAN with spin–orbit coupling, in the projected form, by second variation, summed by tetrahedra", "program": "dft", "known_error": "On 20 ferromagnetic metals in our tests, given their measured structures and orders, it had the measured easy direction for 16 and the anisotropy constant within a factor of two for 10, but another order can reverse its sign. r²SCAN has no unique form for spins that can tilt. On 60 random magnets with small cells, in the DFT code but with smearing, older PAW data and coarser k-meshes, the spin–orbit part in its multicollinear form, which we trust less, differed from the projected form's by a median of 21%, and had the other sign for 6. In the projected form, second variation came within 10% of self-consistent runs for 56 of the 58 of those that had both."}, "notes": ["The anisotropy is for 0 K, and includes the dipolar energy. We haven't tested the orbital moments against measurements.", "An element's sites are numbered as they come in the structure.", "The remaining notes are on the crystal's structure and ground state.", "r²SCAN puts the magnetic metals Cr, Fe and Co too low in energy beside many of their compounds, so one that has been made can seem unstable, most of all where that element is among its competing phases.", "r²SCAN can give a metal moments that are too large, or that the real one lacks, and can choose the wrong order."], "values": {"anisotropy_constant_MJ_per_m3": 0.17, "anisotropy_energy_meV_per_magnetic_atom": 0.15, "easy_axis": "c", "direction_is_clear_of_the_k_point_error": true, "orbital_moments_μB": {"spins along c": {"Nb1": 0.002, "Fe": 0.024}, "spins along a": {"Nb1": 0.0, "Fe": 0.025}}}, "structure": {"cell": {"a": 6.929, "c": 3.426}, "sites": [["Nb", "3f", 0.4193, 0, 0], ["Nb", "3g", 0.7468, 0, 0.5], ["Fe", "1a", 0, 0, 0], ["P", "2d", "1/3", "2/3", 0.5]], "relaxed_in": "r²SCAN", "starting_structure": "a calculated one from the Alexandria database"}, "ground_state": {"method": "r²SCAN", "program": "dft", "energy_above_hull_meV_per_atom": 110, "magnetic_order": "antiferromagnetic"}, "notes_on_the_results": {"notes": ["In the calculated order, spins are opposed in all of the Fe–Fe pairs at 3.43 Å. The real crystal's pattern can be another.", "Spin–orbit coupling is added to the collinear state by second variation. In r²SCAN the spin moments within atomic spheres are Fe ±1.06 μB.", "The easy axis is c. Spins at right angles to it, along a, cost 0.147 meV per magnetic atom more, so K = 0.166 MJ/m³, to within about 0.019 from the k-points and how they are summed.", "In meV per magnetic atom, the energy along a less that along c is made of +0.117 from spin–orbit coupling in second variation with smearing, +0.035 from removing the smearing and −0.004 from the dipolar fields between the atoms (without a sample's shape). Half the change in each element's spin–orbit energy is Nb +0.089, Fe +0.023, P +0.001. That splits what two elements cause together equally between them, and would add up to the first part if second order were exact.", "Orbital moments are means over a site's atoms, projected on orthogonalised (Löwdin) atomic orbitals, in second variation, and positive where parallel to the atom's spin.", "The dipolar part is summed over the spin density of the run without spin–orbit coupling. It leaves out each atom's field on itself, taking an atom to be all the points that lie nearest to it. With touching spheres as the atoms, it would be −0.005 meV per magnetic atom, in place of −0.004.", "In its projected form, r²SCAN sees the spin density only along the direction that is being tested, so a tilt of the spins away from that direction has no exchange field.", "The finest k-mesh has 1,296 points. The directions' energies are summed on it by tetrahedra, which have no smearing but converge more slowly with the k-mesh. The density, the spin and orbital moments and the elements' shares have a Gaussian smearing of 0.1 eV. The PAW data and the cutoff, of 561 eV, are the defaults of the DFT code."]}, "run_times": {"this_property": ["r²SCAN single point (18 atoms, 162 k-points, spin-polarised): 2.1 min on 8 vCPUs (Intel Xeon).", "NumPy and SciPy, dipolar sum over the spin density: 24 s on 8 vCPUs (Intel Xeon).", "r²SCAN single point with force-theorem magnetic anisotropy, continued from the converged state (18 atoms, 162 k-points, 1,296-point k-mesh for the non-self-consistent bands, spin-polarised): 12 min on 8 vCPUs (Intel Xeon).", "Together these used 2.0 vCPU-hours."]}}